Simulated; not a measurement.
{"formula": "BaY2CoO5", "space_group": "Pnma", "property": "lattice thermal conductivity", "of": {"temperature_K": 300}, "method": {"name": "harmonic phonons by finite displacements in r²SCAN+U", "program": "Our DFT code for the forces and phonopy 4.13 for the interpolation, with our own scripts for the force constants and sums", "known_error": "In our tests of r²SCAN, 11 of 136 crystals with a measured structure had an imaginary mode, and in 7 crystals whose lowest mode was at 20i to 73i cm⁻¹, VASP's lay within 9 cm⁻¹ of it."}, "notes": ["The remaining notes are on the crystal's structure and ground state.", "In our tests on oxides, the gap in r²SCAN with a U missed measured ones by 0.5 eV on average, and was about as often too wide as too narrow.", "r²SCAN+U can choose the wrong magnetic order, or give one to a crystal that really has none."], "caution": "Some of these results are doubtful; see the notes after them.", "values": {"conductivity_W_per_m_K": null}, "structure": {"cell": {"a": 12.286, "b": 5.719, "c": 7.079}, "sites": [["Ba", "4c", 0.0991, 0.25, 0.0786], ["Y", "4c", 0.2083, 0.25, 0.6205], ["Y", "4c", 0.4256, 0.25, 0.9005], ["Co", "4c", 0.3473, 0.25, 0.3069], ["O", "4c", 0.3981, 0.25, 0.5752], ["O", "8d", 0.0653, 0.5039, 0.6672], ["O", "8d", 0.2249, 0.0017, 0.3605]], "relaxed_in": "r²SCAN+U (U = 2.3 eV on Co)", "starting_structure": "a measured one from the Crystallography Open Database"}, "ground_state": {"method": "r²SCAN+U", "program": "our DFT code", "energy_above_hull_meV_per_atom": 0, "magnetic_order": "antiferromagnetic"}, "notes_on_the_results": {"notes": ["No conductivity was calculated, since the Boltzmann equation needs every phonon to be real.", "There are imaginary modes at 6 of the 8 wavevectors that were calculated. The lowest calculated mode is 120i cm⁻¹ at Γ. It has 72% of its kinetic energy on O and 16% on Co. O moves furthest. So the crystal would distort at 0 K, unless zero-point motion prevents it. Heat can make such a structure stable, which harmonic phonons can't show."]}, "run_times": {"this_property": ["Our DFT code, r²SCAN+U single point, 19 runs (36 atoms, 32 k-points, spin-polarised): 2.6 to 13 min each on 4 vCPUs, summing to 1.9 h.", "Our DFT code, r²SCAN+U single point, 52 runs (spin-polarised): from 5 s (36 atoms, 32 k-points) to 11 s (72 atoms, 16 k-points) on one H100 GPU, summing to 7.7 min.", "Our DFT code, r²SCAN+U single point, 68 runs (spin-polarised): from 57 s (36 atoms, 32 k-points) to 8.1 min (72 atoms, 16 k-points) on 16 vCPUs, summing to 3.4 h.", "Our DFT code, PBEsol+U single point, 2 runs (36 atoms, 24 k-points, spin-polarised): 73 to 83 s each on 4 vCPUs (AMD EPYC).", "Our DFT code, PBEsol+U single point (36 atoms, 80 k-points, spin-polarised): 52 s on 16 vCPUs (AMD EPYC).", "Our DFT code, PBEsol+U search for the lowest filling of the orbitals (36 atoms, 6 k-points, spin-polarised, light settings): 2.5 min on 4 vCPUs (AMD EPYC).", "Our DFT code, PBEsol+U relaxation (36 atoms, 24 k-points, spin-polarised, 6 steps): 53 s on 16 vCPUs (AMD EPYC).", "Our DFT code, PBEsol+U single point with band energies, 3 runs (36 atoms, 80 k-points, spin-polarised): from 52 s (bands at 6 k-points) to 2.0 min (bands at 58 k-points) on 16 vCPUs, summing to 4.3 min.", "Our DFT code, PBEsol+U DFPT permittivity and Born charges with their ground state (36 atoms, 36 k-points, 144-point k-mesh for the field's response in a reduced basis, spin-polarised): 4.5 min on one H100 GPU.", "phonopy, phonon spectrum and thermal properties from given force constants (36 atoms): 9 s on 4 vCPUs (AMD EPYC).", "phonopy, phonon density of states from given force constants (36 atoms): 3 s on 4 vCPUs (AMD EPYC).", "Together these used 65 vCPU-hours and 12 min of an H100."]}}